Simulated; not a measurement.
{"formula": "BaLaBiO4", "space_group": "Imma", "property": "refractive index and optical absorption", "method": {"name": "r²SCAN with spin–orbit coupling, by independent particles, with the shift that would give HSE06's gap without the coupling, and without excitons, local fields or phonons", "program": "dft", "known_error": "In our tests it missed 15 measured gaps of compounds of Tl, Pb or Bi by 0.4 eV on average, mostly too low, and eight refractive indices were 4% too high."}, "notes": ["Each transition is smeared by 0.1 eV, which limits how well an onset is placed.", "r²SCAN misplaces the f levels of La, so the transitions from or to them are unreliable.", "The remaining notes are on the crystal's structure and ground state.", "With spin–orbit coupling a gap in r²SCAN is usually too narrow, so it needn't be nearer the real one than the gap without."], "values": {"refractive_index_at_long_wavelengths": 2.15, "electronic_permittivity": 4.61, "refractive_index_at_589_nm": 2.25, "refractive_index_at_589_nm_by_polarisation": {"along a": 2.28, "along b": 2.22, "along c": 2.25}, "birefringence_at_long_wavelengths": 0.048, "birefringence_at_589_nm": 0.059, "abbe_number": 14, "onset_of_direct_absorption_at_1_per_μm_eV": 3.33, "onset_above_band_gap_eV": 0.64, "onset_of_direct_absorption_at_10_per_μm_eV": 3.58, "direct_absorption_at_589_nm_per_μm": 0, "efficiency_of_an_ideal_solar_cell_0.5_μm_thick_by_direct_absorption_percent": 2.4}, "structure": {"cell": {"a": 7.265, "b": 7.474, "c": 10.318}, "sites": [["Ba", "4e", 0, 0.25, 0.6239], ["La", "4a", 0, 0, 0], ["Bi", "4c", 0.25, 0.25, 0.25], ["O", "8h", 0, 0.035, 0.2354], ["O", "8i", 0.2142, 0.25, 0.018]], "relaxed_in": "r²SCAN", "starting_structure": "a calculated one from the Alexandria database"}, "ground_state": {"method": "r²SCAN", "program": "dft", "energy_above_hull_meV_per_atom": 111, "magnetic_order": "none"}, "notes_on_the_results": {"notes": ["Every transition is moved up by 0.61 eV, which without the coupling would make the least direct gap 3.35 eV, as in HSE06. The coupling narrows r²SCAN's least direct gap by 0.37 eV, to 2.37 eV, which the shift makes 2.98 eV. It narrows r²SCAN's band gap by 0.31 eV, and the same change turns the 3.00 eV in HSE06 into 2.69 eV.", "Direct absorption that is under 1 per μm, but can still matter in a thick piece, begins at the least direct gap of 2.98 eV.", "Some polarisation reaches 1 per μm at 3.30 eV, and at 3.41 eV all of them do, a spread of 0.11 eV. By axis, it is first reached at 3.41 eV along a, 3.30 eV along b and 3.32 eV along c.", "Up to 10 eV, the mean ε₂, smoothed, has peaks of 2.7 at 4.2 eV, 5.8 at 5.7 eV and 5.3 at 7.2 eV.", "Sunlight (AM1.5G) offers 4.1 mA/cm² above the band gap of 2.69 eV, of which a film 500 nm thick on a mirror, with no reflection at its front, absorbs 1.1 by direct transitions. With only the radiative loss of a perfect absorber with that gap, a film's efficiency would be 2.4%.", "Without the coupling, by the same functional and shift, absorption would reach 1 per μm at 3.76 eV, which is 0.76 eV above its band gap of 3.00 eV; the spread between polarisations would be 0.21 eV; the index at 589 nm would be 2.19; the Abbe number would be 18.8; a film's efficiency would be 0.6%.", "The remaining notes are on the crystal's structure and ground state.", "Without spin–orbit coupling, a wide gap in r²SCAN of an oxide of Bi is typically within about 10% of the measured edge of absorption."]}, "run_times": {"this_property": ["r²SCAN single point (14 atoms, 45 k-points): 12 s on 4 vCPUs (AMD EPYC).", "HSE06 single point with band energies (14 atoms, 45 k-points, bands at 6 k-points): 46 s on 16 vCPUs (AMD EPYC).", "r²SCAN+SOC single point with band energies (14 atoms, 45 k-points, with a search for the band edges over many further k-points): 23 s on 16 vCPUs (AMD EPYC).", "r²SCAN+SOC single point with independent-particle optics (14 atoms, 75 k-points, 2,025-point k-mesh for the optics, 178 empty bands): 30 min on 32 vCPUs (AMD EPYC).", "r²SCAN single point with independent-particle optics (14 atoms, 75 k-points, 2,025-point k-mesh for the optics, 89 empty bands): 2.2 min on 16 vCPUs (AMD EPYC).", "r²SCAN single point with independent-particle optics (14 atoms, 4×4×4 k-mesh, 89 empty bands): 7.8 min on 4 vCPUs (AMD EPYC).", "Together these used 17 vCPU-hours."]}}